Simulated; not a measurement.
{"formula": "Ba2GdAmO6", "space_group": "Fm-3m", "property": "magnetic ordering temperature, exchange couplings and magnons", "method": {"name": "r²SCAN fit to collinear orders' energies, with a classical Monte Carlo", "program": "The DFT code and UppASD 6.0.2", "known_error": "Our tests had too few crystals with such spins to give its error."}, "notes": ["These values belong to the calculated collinear order, which may well not be the real one, and another order would have others.", "The couplings are from the energies of collinear orders, with the relaxed crystal held. 11 runs were made, in cells of up to 20 atoms. The k-meshes have 32 to 64 points.", "The Curie–Weiss temperature is much rougher than an ordering temperature, and can have the wrong sign where couplings compete.", "The model leaves out the spins' dipolar energy, which matters where they order at a few kelvin.", "The remaining notes are on the crystal's structure and ground state.", "Nearly all the compounds of Am from which the hull is built are copies of like elements' compounds, so a missing competing phase is likelier than usual.", "A partly filled 5f shell has several states in r²SCAN, and a calculation can end in one that is up to 0.1 eV per atom above the lowest, with another gap and another ranking of the magnetic orders. In our tests against measurement, r²SCAN bound trivalent americium too weakly, by about 0.8 eV for each Am atom, and tetravalent by 0.4. So it can make americium divalent where it really isn't.", "r²SCAN puts the filled 5f levels of americium too high and the empty ones too low, so the real gap may be much wider than r²SCAN's, as it was by 1.5 to 2 eV in our tests of three dioxides.", "With spin–orbit coupling a gap in r²SCAN is usually too narrow, so it needn't be nearer the real one than the gap without.", "r²SCAN can choose the wrong magnetic order, or give one to a crystal that really has none."], "caution": "Some of these results are doubtful; see the notes after them.", "structure": {"cell": {"a": 8.731}, "sites": [["Ba", "8c", 0.25, 0.25, 0.25], ["Gd", "4a", 0, 0, 0], ["Am", "4b", 0.5, 0.5, 0.5], ["O", "24e", 0.2575, 0, 0]], "relaxed_in": "r²SCAN", "starting_structure": "a guess, made by putting other elements into another crystal's structure, with its cell estimated from like compounds, by learned potentials and a fit to DFT's volumes"}, "values": {"neel_temperature_K": null}, "ground_state": {"method": "r²SCAN", "program": "dft", "energy_above_hull_meV_per_atom": 0, "magnetic_order": "antiferromagnetic"}, "notes_on_the_results": {"notes": ["Because of the f moments of Am, none of the figures below is given as a value.", "They are fitted to E = −Σ J e·e over pairs of unit vectors, so a positive J favours parallel spins. There are 6 couplings, out to 8.7 Å, which take in those of longer bonds. Of the couplings, 3 are too small to tell from none, and taken as none. The fit misses the energies by 0.05 meV per spin, where those energies span 11 meV per spin. The spins are Gd 7.0 and Am 4.0 μB, by the orders' net moments. Spin–orbit coupling is left out, and the functional describes the f moments of Am badly, so what follows may be far from the truth.", "The chief couplings in meV, each with the first atom's number of such neighbours and how their spins lie: Gd–Am +1.49 (6 at 4.37 Å, half opposed); Gd–Gd −0.08 (12 at 6.17 Å, half opposed); Am–Am −2.15 (6 at 8.73 Å, opposed).", "All of one atom's couplings add up to: Gd 0.00, Am +12.9 meV. In such a sum each counts as positive where it favours this order. In the model, parallel spins lie 2.2 meV per spin above this order, with the structure held.", "Cooled in UppASD, the model ends in a spiral or canted state, 0.74 meV per spin below this order. That gain is 18.6% of the cooled state's energy. In that state the Gd–Am pairs at 4.37 Å that are opposed in this order have a mean cosine of +0.31, and the Gd–Am pairs at 4.37 Å that are parallel in this order have a mean cosine of +0.31.", "In a classical Monte Carlo (UppASD) the cooled state orders at 32 K, against 50 K in mean field. That state isn't the collinear order that was calculated. The order's stiffness depends on distant couplings, which stand in for all longer ones, so the Monte Carlo's figure is rough. The Curie–Weiss temperature is +15 K for these classical spins.", "With the same couplings, quantum spins that all had one S would have mean-field and Curie–Weiss temperatures (S + 1)/S times as large as these classical ones. But the model's moments differ in size, and if the real spins do too, no such factor holds.", "The remaining notes are on the crystal's structure and ground state.", "The ground state's moments on americium are the spins alone, without the orbital moments that spin–orbit coupling brings. The real moments on americium, and their order, may be quite different, or they may vanish."]}, "run_times": {"this_property": ["r²SCAN single point, 11 runs (spin-polarised): from 12 s (10 atoms, 4×4×4 k-mesh) to 77 s (20 atoms, 32 k-points) on 4 vCPUs (Intel Xeon), summing to 7.5 min.", "UppASD, classical Heisenberg Monte Carlo temperature scan with the model's ground state (4 spins and 30 couplings per cell, supercells of some thousands of spins): 19 s on 16 vCPUs (AMD EPYC).", "Together these used 35 vCPU-minutes."]}}